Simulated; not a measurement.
{"material": "amorphous SiO₂/largely crystalline HfO₂ with an oxide layer of 75% P and 25% Ta", "family": "dipole layers between amorphous silica and largely crystalline hafnia", "design": {"dopant": "Ta", "codopant": "P", "share": 75}, "added_cations_1e14_per_cm2": {"P": 5.44, "Ta": 1.81}, "method": "Learned potentials made this structure. NEP89 quenched the two films, and PET-MAD relaxed them, and then, with every mass set to 25 u, melted the middle of the stack at 5000 K, held it at 3200 K for 4.5 ps, cooled it to 1400 K in 9 ps and then to 100 K, and relaxed it. r²SCAN at 500 eV (PAW, Γ point, dipole correction) then relaxed it for up to 12 steps, towards 0.12 eV/Å. Atoms tagged 0 stayed where the potentials put them, and those tagged 2 moved as one body. The undoped stacks' and crystalline oxides' values were calculated beforehand in the DFT code, with the same PAW files. A threshold shift is the vacuum step of a blank, which is the same stack with a layer of HfO₂, less this stack's. In trials with P alone, no chain of bonds joined the silica to the hafnia in 3 of 16 cells. The shift of such a cell is that of two separate faces with the oxide between them, and not of a bonded gate stack.", "check_against_measurements": "This method missed its check: for six elements, differences between mean shifts were 0.32 V off, where 0.25 was allowed and predicting no change gives 0.44. That supports a large change's direction, and not its size. The other quantities are unchecked.", "limits": "There is no silicon channel, gate metal or fixed charge, and the layer was put at the interface by hand. The potentials have no explicit long-range electrostatics. PET-MAD's energies favour large dipoles more than r²SCAN's do, so it probably exaggerates differences between layers. The slab's free faces can set its gap. The melt's height is fixed by an assumed volume for each oxide, which the added thickness mostly repeats.", "note": "This is one small glass. Its step scatters from glass to glass by 0.6 to 1.2 V, depending on the layer, so only the mean of many is a prediction. A state's shares are as the DFT code divides it among the atoms, and another division would give other shares.", "zero_of_the_shifts": "The blank only adds HfO₂ to HfO₂, which should shift nothing, yet its vacuum step lies 0.26 ± 0.05 V from that of the stack with no layer, for an unknown cause. So the zero of these shifts is unsure by about that much, and those from the blank were mostly more negative than the measured ones.", "r2SCAN": {"vacuum_step_hafnia_less_silica_eV": -1.012, "slab_gap_eV": 3.966, "highest_filled_state_shares": {"O": 0.96, "Si": 0.0, "Hf": 0.04, "P": 0.0, "Ta": 0.0}, "lowest_empty_state_shares": {"O": 0.36, "Si": 0.0, "Hf": 0.51, "P": 0.01, "Ta": 0.11}, "threshold_shift_V": 0.096, "largest_force_left_eV_per_angstrom": 0.085, "dopants": {"P": {"effective_coordination_number": 3.91, "oxygen_bond_angstrom": 1.535, "share_of_its_oxygens_on_Si": 0.22, "share_of_its_oxygens_on_Hf": 0.48}, "Ta": {"effective_coordination_number": 4.38, "oxygen_bond_angstrom": 1.894, "share_of_its_oxygens_on_Si": 0.0, "share_of_its_oxygens_on_Hf": 0.6}}, "Si_O_Si_bridges": 44, "oxygens_on_one_Si": 8, "O_O_bonds": 0}, "structure_from_the_learned_potentials": {"cell_angstrom": [10.5, 10.5, 31.0], "elements": "O O O O O O O O O O Si O O Si O Si O Si Si Si O O Si O Si Si O O O O O O O O O Si Si Si Si O O O O Si Si Si Si O O O O O O Si O Si Si Si O Si Si O O O Si O O O O O O O O O Hf O O Hf O O O O Hf Hf O Hf Hf O O O O O O O Hf Hf Hf O O O Hf O O O O Hf O O O O O Hf Hf O O O O Hf O O O Hf Hf O O Hf Hf O O O Hf O Hf O O Hf Hf O Hf O Hf O O O O P O O Ta O O O O P Ta P O O O O O O O P O O P O O O P O", "tags": "1111110101100110011011001100011111101000000011001010110101000101010000002122121222221111211211111221122111122212122222112121221122222111112122111111111111111111111111111111", "positions_angstrom": [[1.87, 5.715, 11.722], [3.626, 6.86, 13.126], [9.363, 9.763, 10.915], [1.145, 0.588, 10.456], [9.907, 5.298, 11.444], [0.57, 4.971, 13.889], [4.453, 9.65, 7.088], [8.516, 1.041, 12.539], [8.537, 1.467, 6.64], [8.111, 7.013, 10.96], [3.437, 5.638, 12.079], [7.376, 3.233, 5.327], [0.946, 4.693, 7.329], [3.184, 2.821, 12.938], [5.682, 0.27, 11.017], [6.876, 3.673, 9.25], [5.668, 2.308, 6.852], [5.13, 0.308, 12.549], [1.087, 2.226, 10.641], [7.638, 4.477, 6.368], [7.595, 4.607, 10.325], [6.981, 2.108, 9.706], [7.037, 1.801, 6.112], [3.736, 7.984, 9.147], [9.382, 2.38, 12.688], [10.386, 10.271, 9.828], [4.227, 7.091, 6.741], [0.634, 2.072, 6.92], [2.06, 8.692, 7.222], [10.115, 9.685, 13.438], [3.965, 4.213, 12.616], [4.278, 5.938, 10.744], [7.604, 9.08, 12.539], [10.11, 2.616, 11.254], [9.443, 8.008, 15.103], [10.15, 5.696, 7.352], [6.99, 7.771, 11.832], [1.544, 3.213, 7.658], [5.978, 0.838, 9.499], [6.539, 0.26, 5.735], [0.088, 8.867, 9.054], [5.784, 6.479, 8.717], [7.687, 3.846, 7.866], [4.573, 2.698, 7.978], [4.811, 7.796, 13.634], [4.885, 7.127, 9.879], [0.469, 8.68, 7.472], [9.09, 5.178, 6.227], [5.798, 8.098, 10.78], [5.279, 3.87, 8.892], [4.693, 9.344, 13.124], [10.352, 9.984, 6.696], [2.107, 2.704, 11.749], [8.903, 10.004, 12.41], [9.738, 0.863, 8.827], [0.479, 5.812, 12.538], [5.798, 6.813, 7.11], [8.817, 5.686, 10.336], [4.536, 1.378, 8.934], [9.944, 0.983, 7.226], [3.575, 8.362, 7.558], [6.212, 7.124, 13.125], [6.461, 5.6, 6.281], [2.535, 2.975, 14.393], [6.073, 9.755, 6.951], [4.032, 1.45, 12.754], [9.519, 5.755, 8.846], [6.605, 8.215, 6.799], [3.15, 3.108, 7.317], [6.627, 10.364, 8.367], [1.504, 2.949, 9.246], [10.481, 7.232, 6.955], [4.694, 1.368, 23.856], [6.936, 9.569, 17.646], [1.191, 8.089, 25.246], [1.189, 9.343, 23.662], [2.684, 6.876, 16.723], [6.44, 5.504, 24.145], [4.93, 6.096, 17.151], [1.194, 6.617, 23.858], [6.44, 4.129, 25.615], [8.188, 9.345, 23.663], [9.941, 5.506, 24.145], [4.693, 2.837, 25.247], [1.15, 7.712, 20.598], [1.258, 5.968, 21.356], [0.751, 3.428, 15.116], [6.189, 8.155, 21.596], [8.191, 6.62, 23.855], [9.955, 5.382, 22.011], [0.302, 4.604, 16.899], [1.194, 4.091, 23.666], [3.866, 7.868, 20.616], [6.62, 5.539, 21.991], [4.555, 9.456, 21.462], [10.351, 8.482, 19.349], [2.119, 1.783, 21.033], [2.943, 1.69, 25.673], [2.941, 4.13, 25.624], [9.718, 10.419, 22.06], [8.198, 4.528, 21.337], [9.936, 1.691, 25.673], [2.943, 6.941, 25.673], [8.282, 3.52, 13.191], [6.99, 4.374, 17.539], [1.569, 5.641, 17.914], [2.213, 2.036, 19.106], [6.44, 9.381, 25.621], [8.192, 1.372, 23.847], [4.691, 6.619, 23.854], [2.926, 0.185, 21.893], [9.939, 0.255, 24.146], [4.875, 6.338, 21.338], [6.44, 6.938, 25.672], [9.941, 6.94, 25.671], [4.697, 9.344, 23.66], [4.688, 4.092, 23.664], [2.941, 0.255, 24.145], [0.008, 6.779, 18.224], [3.811, 2.687, 21.27], [1.19, 1.367, 23.862], [5.565, 1.95, 20.722], [4.693, 8.089, 25.245], [8.775, 8.155, 20.378], [2.941, 9.382, 25.614], [8.191, 2.839, 25.242], [5.139, 10.397, 17.769], [5.452, 2.517, 18.784], [8.191, 4.097, 23.66], [6.446, 1.688, 25.67], [8.19, 8.089, 25.246], [9.94, 4.132, 25.617], [6.443, 0.252, 24.145], [3.11, 5.66, 22.051], [4.934, 0.096, 19.782], [8.842, 5.28, 17.53], [7.828, 9.364, 21.576], [7.988, 7.021, 17.131], [1.191, 2.84, 25.25], [3.56, 1.134, 17.273], [2.942, 5.502, 24.15], [9.936, 9.382, 25.618], [6.275, 0.265, 21.939], [5.118, 5.18, 19.706], [5.746, 0.838, 16.03], [0.115, 8.357, 14.139], [3.294, 3.711, 17.538], [4.306, 8.579, 17.524], [8.341, 8.779, 16.609], [8.469, 0.478, 20.146], [10.45, 2.106, 21.034], [10.372, 2.177, 13.929], [8.81, 4.208, 15.551], [4.148, 7.312, 16.667], [5.279, 4.294, 18.1], [7.696, 3.619, 14.663], [4.699, 7.753, 15.279], [6.276, 0.849, 13.599], [0.469, 10.478, 19.927], [7.763, 2.053, 15.18], [7.758, 10.09, 15.165], [0.021, 7.34, 12.925], [1.44, 8.476, 14.735], [6.852, 0.804, 15.01], [8.71, 4.914, 19.468], [9.736, 9.376, 17.594], [9.866, 0.716, 20.724], [1.386, 2.256, 16.758], [6.334, 4.134, 14.734], [1.669, 4.956, 19.737], [2.61, 2.252, 17.63], [7.189, 2.879, 21.146]]}, "structure_after_r2SCAN": {"cell_angstrom": [10.5, 10.5, 31.0], "elements": "O O O O O O O O O O Si O O Si O Si O Si Si Si O O Si O Si Si O O O O O O O O O Si Si Si Si O O O O Si Si Si Si O O O O O O Si O Si Si Si O Si Si O O O Si O O O O O O O O O Hf O O Hf O O O O Hf Hf O Hf Hf O O O O O O O Hf Hf Hf O O O Hf O O O O Hf O O O O O Hf Hf O O O O Hf O O O Hf Hf O O Hf Hf O O O Hf O Hf O O Hf Hf O Hf O Hf O O O O P O O Ta O O O O P Ta P O O O O O O O P O O P O O O P O", "tags": "1111110101100110011011001100011111101000000011001010110101000101010000002122121222221111211211111221122111122212122222112121221122222111112122111111111111111111111111111111", "positions_angstrom": [[1.98, 5.632, 11.72], [3.72, 6.72, 13.245], [9.281, 9.813, 10.854], [1.147, 0.562, 10.454], [9.984, 5.27, 11.427], [0.657, 4.914, 13.872], [4.453, 9.65, 7.088], [8.567, 1.027, 12.598], [8.537, 1.467, 6.64], [8.192, 7.004, 10.948], [3.539, 5.572, 12.105], [7.376, 3.233, 5.327], [0.946, 4.693, 7.329], [3.25, 2.755, 12.892], [5.719, 0.244, 11.006], [6.876, 3.673, 9.25], [5.668, 2.308, 6.852], [5.168, 0.242, 12.531], [1.105, 2.201, 10.633], [7.638, 4.477, 6.368], [7.624, 4.592, 10.329], [6.978, 2.108, 9.703], [7.037, 1.801, 6.112], [3.736, 7.984, 9.147], [9.461, 2.353, 12.714], [10.377, 10.269, 9.818], [4.227, 7.091, 6.741], [0.634, 2.072, 6.92], [2.06, 8.692, 7.222], [10.239, 9.658, 13.292], [4.079, 4.114, 12.54], [4.367, 5.988, 10.798], [7.66, 9.043, 12.555], [10.136, 2.59, 11.256], [9.64, 8.013, 15.01], [10.15, 5.696, 7.352], [7.054, 7.762, 11.785], [1.544, 3.213, 7.658], [5.978, 0.838, 9.499], [6.539, 0.26, 5.735], [0.088, 8.867, 9.054], [5.784, 6.479, 8.717], [7.687, 3.846, 7.866], [4.573, 2.698, 7.978], [4.904, 7.729, 13.612], [4.915, 7.158, 9.878], [0.469, 8.68, 7.472], [9.09, 5.178, 6.227], [5.885, 8.129, 10.72], [5.279, 3.87, 8.892], [4.743, 9.261, 13.068], [10.352, 9.984, 6.696], [2.133, 2.663, 11.742], [8.937, 9.993, 12.388], [9.738, 0.863, 8.827], [0.58, 5.752, 12.516], [5.798, 6.813, 7.11], [8.862, 5.656, 10.344], [4.536, 1.378, 8.934], [9.944, 0.983, 7.226], [3.575, 8.362, 7.558], [6.274, 7.058, 13.037], [6.461, 5.6, 6.281], [2.656, 2.948, 14.366], [6.073, 9.755, 6.951], [4.044, 1.356, 12.727], [9.519, 5.755, 8.846], [6.605, 8.215, 6.799], [3.15, 3.108, 7.317], [6.627, 10.364, 8.367], [1.504, 2.949, 9.246], [10.481, 7.232, 6.955], [5.271, 1.438, 23.767], [7.166, 9.549, 17.58], [1.768, 8.159, 25.156], [1.766, 9.413, 23.573], [2.943, 6.852, 16.607], [7.017, 5.575, 24.056], [5.21, 6.144, 17.126], [1.771, 6.688, 23.769], [7.017, 4.2, 25.526], [8.764, 9.415, 23.574], [10.518, 5.576, 24.056], [5.27, 2.908, 25.158], [1.665, 7.803, 20.361], [1.798, 6.129, 21.266], [0.893, 3.377, 15.118], [6.733, 8.228, 21.511], [8.768, 6.691, 23.766], [10.512, 5.489, 21.923], [0.569, 4.603, 16.854], [1.771, 4.162, 23.576], [4.392, 7.948, 20.572], [7.19, 5.614, 21.903], [5.094, 9.526, 21.404], [10.806, 8.571, 19.171], [2.598, 1.928, 21.118], [3.52, 1.76, 25.584], [3.518, 4.201, 25.535], [10.293, 10.46, 21.958], [8.747, 4.561, 21.291], [10.513, 1.762, 25.584], [3.52, 7.012, 25.584], [8.386, 3.523, 13.207], [7.314, 4.437, 17.55], [1.873, 5.633, 17.84], [2.57, 2.18, 19.178], [7.018, 9.452, 25.532], [8.768, 1.443, 23.758], [5.268, 6.69, 23.765], [3.47, 0.288, 21.833], [10.516, 0.325, 24.057], [5.424, 6.422, 21.28], [7.017, 7.009, 25.583], [10.518, 7.011, 25.582], [5.274, 9.414, 23.571], [5.265, 4.163, 23.575], [3.518, 0.326, 24.056], [0.346, 6.817, 18.103], [4.299, 2.797, 21.252], [1.767, 1.438, 23.773], [6.037, 2.028, 20.671], [5.27, 8.159, 25.156], [9.288, 8.24, 20.265], [3.518, 9.452, 25.525], [8.768, 2.909, 25.152], [5.376, 10.362, 17.752], [5.8, 2.583, 18.758], [8.768, 4.167, 23.57], [7.023, 1.758, 25.581], [8.767, 8.16, 25.157], [10.516, 4.203, 25.528], [7.02, 0.323, 24.056], [3.64, 5.764, 21.97], [5.429, 0.158, 19.739], [9.159, 5.311, 17.483], [8.368, 9.438, 21.492], [8.273, 7.04, 17.088], [1.768, 2.911, 25.161], [3.784, 1.111, 17.361], [3.519, 5.573, 24.061], [10.513, 9.453, 25.529], [6.819, 0.332, 21.868], [5.513, 5.243, 19.666], [5.888, 0.798, 16.009], [0.287, 8.372, 14.028], [3.602, 3.72, 17.478], [4.485, 8.579, 17.507], [8.576, 8.788, 16.537], [8.943, 0.573, 20.105], [10.905, 2.176, 20.984], [10.481, 2.139, 13.93], [9.024, 4.121, 15.56], [4.394, 7.322, 16.629], [5.594, 4.342, 18.068], [7.854, 3.61, 14.695], [4.954, 7.787, 15.256], [6.309, 0.799, 13.584], [0.908, 10.558, 19.758], [7.855, 2.031, 15.141], [7.904, 10.078, 15.08], [0.203, 7.309, 12.863], [1.613, 8.565, 14.602], [6.965, 0.769, 14.961], [9.158, 4.935, 19.406], [9.988, 9.422, 17.466], [10.365, 0.781, 20.629], [1.642, 2.274, 16.821], [6.525, 4.2, 14.83], [2.099, 5.045, 19.68], [2.888, 2.291, 17.667], [7.653, 2.957, 21.083]]}, "run_times": ["melt and quench of 2 cells with the learned potential PET-MAD, 64 runs (172 atoms): 2,113 to 5,304 s each on 4 vCPUs (AMD EPYC, Intel Xeon).", "r²SCAN relaxation, 128 runs (172 atoms): 117 to 1,075 s each on 16 vCPUs (AMD EPYC, Intel Xeon).", "HSE06 single point, 4 runs (172 atoms): 440 to 732 s each on 16 vCPUs (AMD EPYC, Intel Xeon)."]}